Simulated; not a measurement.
{"formula": "NaFePO4", "space_group": "Pnma", "property": "Bader charges", "method": {"name": "r²SCAN+U (U = 2.5 eV on Fe), with Bader's analysis of the density", "program": "our DFT code", "known_error": "In our tests on over 100 crystals, our DFT code's and VASP's mean charges of an element differed by 0.01 e in the median, and by about 0.3 e at most, in perchlorates, where our DFT code's match a calculation with all the electrons."}, "notes": ["A Bader charge is not an oxidation state: in a salt it's usually smaller, and in an alloy it also counts how the atoms share the space.", "Our own script averages the atoms' charges, and gives any maximum of the density on a bond between two like atoms of a non-metal or metalloid to those atoms.", "The remaining notes are on the crystal's structure and ground state.", "In our tests on oxides, the gap in r²SCAN with a U missed measured ones by 0.5 eV on average, and was about as often too wide as too narrow.", "r²SCAN+U can choose the wrong magnetic order, or give one to a crystal that really has none."], "caution": "The crystal's structure or ground state is in some doubt; see the notes after the results.", "structure": {"cell": {"a": 9.005, "b": 6.854, "c": 5.034}, "sites": [["Na", "4c", 0.1499, 0.25, 0.4707], ["Fe", "4a", 0, 0, 0], ["P", "4c", 0.3245, 0.25, 0.9664], ["O", "4c", 0.1519, 0.25, 0.9557], ["O", "4c", 0.3838, 0.25, 0.2543], ["O", "8d", 0.1204, 0.5673, 0.3203]], "relaxed_in": "r²SCAN+U (U = 2.5 eV on Fe)", "starting_structure": "a measured one from the Crystallography Open Database"}, "values": {"mean_charges_e": {"Na": 0.89, "Fe": 1.53, "P": 3.87, "O": -1.57}, "mean_basin_volumes_Å3": {"Na": 7.9, "Fe": 10.3, "P": 2.8, "O": 14.2}}, "ground_state": {"method": "r²SCAN+U", "program": "our DFT code", "energy_above_hull_meV_per_atom": 0, "magnetic_order": "antiferromagnetic"}, "notes_on_the_results": {"notes": ["The remaining notes are on the crystal's structure and ground state.", "The lowest calculated mixture of competing phases rests on the fitted energy of Fe, with which that metal's compounds are usually off by 0.1 eV for each of its atoms, and seldom by over 0.3. Alloys and other metal-rich compounds of Fe are left out in r²SCAN+U, and one of them might lower the mixture."]}, "run_times": {"this_property": ["Our DFT code, r²SCAN+U single point with Bader charges (28 atoms, 144 k-points, spin-polarised): 61 s on 16 vCPUs (AMD EPYC)."]}}